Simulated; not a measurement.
{"series": "Ions by the loss of O2CH from Rh(O2CH)ₙ, in the gas", "what_changes": "the number of O2CH ligands, n", "about": "These values are gathered from the members' own records, and the series may have further members that aren't given here. A pair of members is compared in the methods that have both. The methods disagree on it if two put it in opposite orders, each by more than any stated margin, and it's otherwise too close to tell if one is within that margin. Signs are counted likewise. A percentage is null where the mean size is within the margin. Agreement between methods doesn't show that they're right.", "quantities": [{"quantity": "the threshold at 0 K of dissociative attachment, with the electron on what is lost, in eV", "methods_and_checks": ["A threshold is the least energy that an electron has to bring for the parts at rest, with no barrier or resonance calculated, and a negative one means that the step gives out energy. Single points in PySCF, in a triple-zeta basis with diffuse functions (quadruple zeta for CCSD(T)), on ωB97X-D3(BJ) structures, with a shared spin–orbit shift and, unless the value is vertical, zero-point energy. A member may never have been made. Each ion has the lowest form that any start reached. Other isomers weren't searched for, and may lie lower. Thresholds of attachment aren't checked against measurements."], "members": [{"member": "e⁻ + Rh(O2CH) → Rh + O2CH⁻", "note": "The doublet of Rh lies too close to its quartet to be sure of its spin. One determinant may give only part of the spin–orbit lowering of the free Rh, so thresholds that produce it may be too high.", "ωB97M-V": 0.46, "PBE0-D3(BJ)": 0.18, "r²SCAN-D4": 0.29, "B2GP-PLYP-D3(BJ)": 0.2, "CCSD(T)": 0.25}, {"member": "e⁻ + Rh(O2CH)2 → Rh(O2CH) + O2CH⁻", "ωB97M-V": 0.45, "PBE0-D3(BJ)": 0.5, "r²SCAN-D4": 0.75, "B2GP-PLYP-D3(BJ)": 0.41, "CCSD(T)": 0.65}, {"member": "e⁻ + Rh(O2CH)3 → Rh(O2CH)2 + O2CH⁻", "ωB97M-V": -0.55, "PBE0-D3(BJ)": -0.5, "r²SCAN-D4": -0.12, "B2GP-PLYP-D3(BJ)": -0.47}], "agreement": {"margin": 0.05, "all methods": {"on_each_member's_sign": {"agree": 3, "disagree": 0}, "on_each_pair's_order": {"agree": 2, "disagree": 0, "too_close_to_tell": 1}}, "PBE0-D3(BJ) against ωB97M-V": {"on_each_member's_sign": {"agree": 3, "disagree": 0}, "on_each_pair's_order": {"agree": 2, "disagree": 0, "too_close_to_tell": 1}, "mean_difference": -0.06, "mean_absolute_difference_as_percent_of_the_mean_size": 26.0, "mean_absolute_difference_in_changes_between_members_as_percent_of_their_mean_size": 32.7}, "r²SCAN-D4 against ωB97M-V": {"on_each_member's_sign": {"agree": 3, "disagree": 0}, "on_each_pair's_order": {"agree": 2, "disagree": 0, "too_close_to_tell": 1}, "mean_difference": 0.187, "mean_absolute_difference_as_percent_of_the_mean_size": 61.6, "mean_absolute_difference_in_changes_between_members_as_percent_of_their_mean_size": 59.4}, "B2GP-PLYP-D3(BJ) against ωB97M-V": {"on_each_member's_sign": {"agree": 3, "disagree": 0}, "on_each_pair's_order": {"agree": 2, "disagree": 0, "too_close_to_tell": 1}, "mean_difference": -0.0733, "mean_absolute_difference_as_percent_of_the_mean_size": 26.0, "mean_absolute_difference_in_changes_between_members_as_percent_of_their_mean_size": 33.7}, "CCSD(T) against ωB97M-V": {"on_each_member's_sign": {"agree": 2, "disagree": 0}, "on_each_pair's_order": {"agree": 0, "disagree": 0, "too_close_to_tell": 1}, "mean_difference": -0.005, "mean_absolute_difference_as_percent_of_the_mean_size": 45.1, "mean_absolute_difference_in_changes_between_members_as_percent_of_their_mean_size": null}}}, {"quantity": "the threshold at 0 K of dissociative ionisation, in eV", "methods_and_checks": ["A threshold is the least energy that an electron has to bring for the parts at rest, with no barrier or resonance calculated, and a negative one means that the step gives out energy. Single points in PySCF, in a triple-zeta basis with diffuse functions (quadruple zeta for CCSD(T)), on ωB97X-D3(BJ) structures, with a shared spin–orbit shift and, unless the value is vertical, zero-point energy. A member may never have been made. Each ion has the lowest form that any start reached. Other isomers weren't searched for, and may lie lower. The check that follows covers only the members that are marked as within it. On 16 measured thresholds of dissociative ionisation (of halomethanes, three hydrides and three carbonyls), ωB97M-V is off by a mean of 0.25 eV (2.1%), which passes the limit of 3% that was set beforehand, as do its trends."], "members": [{"member": "e⁻ + Rh(O2CH) → Rh⁺ + O2CH + 2 e⁻", "note": "One determinant may give only part of the spin–orbit lowering of the free Rh⁺, so thresholds that produce it may be too high.", "ωB97M-V": 11.06, "PBE0-D3(BJ)": 11.04, "r²SCAN-D4": 11.2, "B2GP-PLYP-D3(BJ)": 11.21, "CCSD(T)": 11.26}, {"member": "e⁻ + Rh(O2CH)2 → Rh(O2CH)⁺ + O2CH + 2 e⁻", "ωB97M-V": 12.32, "PBE0-D3(BJ)": 12.18, "r²SCAN-D4": 12.19, "B2GP-PLYP-D3(BJ)": 12.45, "CCSD(T)": 12.52}, {"member": "e⁻ + Rh(O2CH)3 → Rh(O2CH)2⁺ + O2CH + 2 e⁻", "note": "The methods disagree on the spin of Rh(O2CH)2⁺: the triplet is lower in PBE0-D3(BJ) and r²SCAN-D4, by up to 0.16 eV. The relaxed Rh(O2CH)2⁺ is taken as the singlet in every method.", "ωB97M-V": 12.28, "PBE0-D3(BJ)": 12.06, "r²SCAN-D4": 12.08, "B2GP-PLYP-D3(BJ)": 12.34}], "agreement": {"margin": 0.05, "all methods": {"on_each_member's_sign": {"agree": 3, "disagree": 0}, "on_each_pair's_order": {"agree": 2, "disagree": 0, "too_close_to_tell": 1}}, "PBE0-D3(BJ) against ωB97M-V": {"on_each_member's_sign": {"agree": 3, "disagree": 0}, "on_each_pair's_order": {"agree": 2, "disagree": 0, "too_close_to_tell": 1}, "mean_difference": -0.127, "mean_absolute_difference_as_percent_of_the_mean_size": 1.1, "mean_absolute_difference_in_changes_between_members_as_percent_of_their_mean_size": 15.9}, "r²SCAN-D4 against ωB97M-V": {"on_each_member's_sign": {"agree": 3, "disagree": 0}, "on_each_pair's_order": {"agree": 2, "disagree": 0, "too_close_to_tell": 1}, "mean_difference": -0.0633, "mean_absolute_difference_as_percent_of_the_mean_size": 1.3, "mean_absolute_difference_in_changes_between_members_as_percent_of_their_mean_size": 27.0}, "B2GP-PLYP-D3(BJ) against ωB97M-V": {"on_each_member's_sign": {"agree": 3, "disagree": 0}, "on_each_pair's_order": {"agree": 2, "disagree": 0, "too_close_to_tell": 1}, "mean_difference": 0.113, "mean_absolute_difference_as_percent_of_the_mean_size": 1.0, "mean_absolute_difference_in_changes_between_members_as_percent_of_their_mean_size": 7.1}, "CCSD(T) against ωB97M-V": {"on_each_member's_sign": {"agree": 2, "disagree": 0}, "on_each_pair's_order": {"agree": 1, "disagree": 0}, "mean_difference": 0.2, "mean_absolute_difference_as_percent_of_the_mean_size": 1.7, "mean_absolute_difference_in_changes_between_members_as_percent_of_their_mean_size": 0.0}}}, {"quantity": "the threshold at 0 K of dissociative attachment, with the electron on what remains, in eV", "methods_and_checks": ["A threshold is the least energy that an electron has to bring for the parts at rest, with no barrier or resonance calculated, and a negative one means that the step gives out energy. Single points in PySCF, in a triple-zeta basis with diffuse functions (quadruple zeta for CCSD(T)), on ωB97X-D3(BJ) structures, with a shared spin–orbit shift and, unless the value is vertical, zero-point energy. A member may never have been made. Each ion has the lowest form that any start reached. Other isomers weren't searched for, and may lie lower. Thresholds of attachment aren't checked against measurements."], "members": [{"member": "e⁻ + Rh(O2CH) → Rh⁻ + O2CH", "note": "One determinant may give only part of the spin–orbit lowering of the free Rh⁻, so thresholds that produce it may be too high.", "ωB97M-V": 2.95, "PBE0-D3(BJ)": 2.6, "r²SCAN-D4": 2.48, "B2GP-PLYP-D3(BJ)": 2.85, "CCSD(T)": 2.69}, {"member": "e⁻ + Rh(O2CH)2 → Rh(O2CH)⁻ + O2CH", "note": "The doublet of Rh(O2CH)⁻ lies too close to its quartet to be sure of its spin.", "ωB97M-V": 3.04, "PBE0-D3(BJ)": 2.75, "r²SCAN-D4": 2.78, "B2GP-PLYP-D3(BJ)": 2.95, "CCSD(T)": 3.13}, {"member": "e⁻ + Rh(O2CH)3 → Rh(O2CH)2⁻ + O2CH", "ωB97M-V": 0.94, "PBE0-D3(BJ)": 1.0, "r²SCAN-D4": 1.27, "B2GP-PLYP-D3(BJ)": 1.1}], "agreement": {"margin": 0.05, "all methods": {"on_each_member's_sign": {"agree": 3, "disagree": 0}, "on_each_pair's_order": {"agree": 3, "disagree": 0}}, "PBE0-D3(BJ) against ωB97M-V": {"on_each_member's_sign": {"agree": 3, "disagree": 0}, "on_each_pair's_order": {"agree": 3, "disagree": 0}, "mean_difference": -0.193, "mean_absolute_difference_as_percent_of_the_mean_size": 10.1, "mean_absolute_difference_in_changes_between_members_as_percent_of_their_mean_size": 19.5}, "r²SCAN-D4 against ωB97M-V": {"on_each_member's_sign": {"agree": 3, "disagree": 0}, "on_each_pair's_order": {"agree": 3, "disagree": 0}, "mean_difference": -0.133, "mean_absolute_difference_as_percent_of_the_mean_size": 15.3, "mean_absolute_difference_in_changes_between_members_as_percent_of_their_mean_size": 38.1}, "B2GP-PLYP-D3(BJ) against ωB97M-V": {"on_each_member's_sign": {"agree": 3, "disagree": 0}, "on_each_pair's_order": {"agree": 3, "disagree": 0}, "mean_difference": -0.01, "mean_absolute_difference_as_percent_of_the_mean_size": 5.1, "mean_absolute_difference_in_changes_between_members_as_percent_of_their_mean_size": 12.4}, "CCSD(T) against ωB97M-V": {"on_each_member's_sign": {"agree": 2, "disagree": 0}, "on_each_pair's_order": {"agree": 1, "disagree": 0}, "mean_difference": -0.085, "mean_absolute_difference_as_percent_of_the_mean_size": 5.8, "mean_absolute_difference_in_changes_between_members_as_percent_of_their_mean_size": 388.9}}}]}